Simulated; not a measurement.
{"formula": "Hf9Mo4Si", "space_group": "P6_3/mmc", "property": "surface energy and work function", "of": {"face": "(1 0 -1 0)", "terminations": ["2 Hf, with 2 Hf at 0.57 Å beneath it as cut", "2 Hf, with Si at 0.46 Å beneath it as cut"]}, "method": {"name": "r²SCAN on a slab", "program": "dft", "known_error": "In our r²SCAN tests, work functions were 0.2 eV too low on average and up to 0.7 (37 faces of 16 crystals), and five elements' mean surface energies within 21% of measurement; compounds' are untested."}, "notes": ["The surface stress is rough: in our test on one face of a metal, it went from 0.8 to 1.9 N/m with the mesh and the thickness.", "The cut breaks 34.8 Hf–Hf (3.23 to 3.51 Å), 8.0 Hf–Si (2.70 to 3.06 Å) and 5.4 Hf–Mo (2.91 Å) bonds per nm², for the two new faces together.", "The slab's two sides differ, so its energy and stress are their means, and any pair of numbers is in the order of the terminations.", "The slab is bare and stoichiometric. A learned potential (PET-OMat) chose its cut and starting positions, from which r²SCAN relaxed it, with its middle held. A reconstruction may have been missed, and no other thickness was tried.", "The values leave out spin–orbit coupling."], "values": {"mean_surface_energy_J_per_m2": 2.18, "work_function_eV": [3.38, 3.62], "mean_tensile_surface_stress_averaged_over_directions_N_per_m": 1.4, "outer_atoms_move_out_from_slab_middle_A": [{"Hf": -0.2}, {"Hf": -0.24}]}, "structure": {"cell": {"a": 8.631, "c": 8.659}, "sites": [["Hf", "6h", 0.5379, 0.0758, 0.25], ["Hf", "12k", 0.1976, 0.3952, 0.045], ["Mo", "2a", 0, 0, 0], ["Mo", "6h", 0.8905, 0.781, 0.25], ["Si", "2c", "1/3", "2/3", 0.25]], "relaxed_in": "r²SCAN", "starting_structure": "a calculated one from the Materials Project", "slab": {"atoms": 56, "thickness_A": 14.9, "surface_cell": {"a": 8.63, "b": 8.66, "gamma": 90.0}}}, "ground_state": {"method": "r²SCAN", "program": "dft", "energy_above_hull_meV_per_atom": 9, "magnetic_order": "none"}, "notes_on_the_results": {"notes": ["Another cut of this face gives 2.2 J/m², as the mean of its two sides."]}, "run_times": {"this_property": ["The learned potential PET-OMat, first guess at the structure, which DFT may not use (28 atoms): 10 s on 4 vCPUs (AMD EPYC).", "The learned potential PET-OMat, screening and relaxations of candidate slabs, 3 runs (at most 112 atoms): from 1.8 min (1 face) to 4.6 min (11 faces) on 16 vCPUs (AMD EPYC), summing to 9.2 min.", "r²SCAN relaxation in a fixed cell, 6 runs (cell with vacuum): from 1.9 min (56 atoms, 25 k-points, 6 steps) to 24 min (112 atoms, 15 k-points, 8 steps) on 16 vCPUs, summing to 50 min.", "r²SCAN single point, 12 runs: from 61 s (28 atoms, 441 k-points) to 10 min (56 atoms, 240 k-points) on 16 vCPUs, summing to 48 min.", "Together these used 28 vCPU-hours.", "These runs were for 6 cuts of its faces together."]}}